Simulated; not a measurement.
{"formula": "C16H28Cu4I4N4O2S2", "space_group": "P-1", "property": "band gap under pressure", "method": {"name": "r²SCAN+rVV10, from cells of slightly less and more volume with the shape and atoms relaxed, at 0 K", "program": "dft", "known_error": "In our tests of r²SCAN on nine mostly stiff crystals without moments, the gap's dE/d ln V was on average 1.0 eV from the measured one and its dE/dP 7 meV per GPa, though a soft crystal's error per GPa can be many times that."}, "notes": ["Its molecules, chains or layers are only weakly bound to one another, so the modulus, and any slope per GPa, is rough.", "The slopes leave out spin–orbit coupling, which can change them.", "The remaining notes are on the crystal's structure and ground state.", "r²SCAN binds monovalent Cu in halides too weakly against divalent Cu and the metal, by 0.3 to 0.5 eV for each Cu atom in our tests against measurement. So it makes the real CuCl, CuBr and CuI unstable, and halides with less Cu too stable.", "r²SCAN+rVV10 puts Cu's and Ag's filled d levels too high, so such a compound's gap is typically 0.6 to 1.1 eV too narrow, and can close."], "caution": "Some of these results are doubtful; see the notes after them.", "structure": {"cell": {"a": 7.206, "b": 9.022, "c": 12.456, "alpha": 112.58, "beta": 94.94, "gamma": 103.4}, "sites": [["N", "2i", 0.0323, 0.3667, 0.0237], ["N", "2i", 0.4596, 0.9115, 0.8008], ["H", "2i", 0.0061, 0.3229, 0.8448], ["H", "2i", 0.0622, 0.86, 0.7441], ["H", "2i", 0.0814, 0.4224, 0.26], ["H", "2i", 0.0582, 0.0221, 0.4042], ["H", "2i", 0.1168, 0.0644, 0.1766], ["H", "2i", 0.1963, 0.7883, 0.1164], ["H", "2i", 0.2614, 0.9746, 0.3377], ["H", "2i", 0.2612, 0.5516, 0.1596], ["H", "2i", 0.2681, 0.3545, 0.1932], ["H", "2i", 0.2813, 0.5275, 0.0134], ["H", "2i", 0.2826, 0.1396, 0.9923], ["H", "2i", 0.2976, 0.1036, 0.4923], ["H", "2i", 0.3896, 0.2642, 0.9187], ["H", "2i", 0.4631, 0.7564, 0.9673], ["Cu", "2i", 0.1507, 0.4455, 0.5236], ["Cu", "2i", 0.4425, 0.7039, 0.6671], ["C", "2i", 0.0103, 0.7401, 0.9232], ["C", "2i", 0.086, 0.6686, 0.0887], ["C", "2i", 0.0842, 0.1747, 0.239], ["C", "2i", 0.1142, 0.3128, 0.1962], ["C", "2i", 0.1798, 0.5287, 0.0743], ["C", "2i", 0.2126, 0.0683, 0.4051], ["C", "2i", 0.4117, 0.1798, 0.9592], ["C", "2i", 0.4413, 0.0319, 0.872], ["O", "2i", 0.1423, 0.8726, 0.9705], ["S", "2i", 0.2545, 0.2554, 0.379], ["I", "2i", 0.2191, 0.7229, 0.4953], ["I", "2i", 0.319, 0.4522, 0.7234]], "relaxed_in": "r²SCAN+rVV10", "starting_structure": "a measured one from the Crystallography Open Database"}, "values": {"gap_slope_with_pressure_meV_per_GPa": 33.1, "gap_slope_with_log_volume_eV": -0.45, "least_direct_gap_slope_with_log_volume_eV": -0.63, "hydrostatic_bulk_modulus_GPa": 13.5}, "ground_state": {"method": "r²SCAN+rVV10", "program": "dft", "energy_above_hull_meV_per_atom": 180, "band_gap_eV": 3.1, "band_gap_with_spin_orbit_eV": 3.04, "magnetic_order": "none"}, "notes_on_the_results": {"notes": ["With 2% less and more volume (steps of 0.02 in ln V), and the shape and atoms relaxed, the pressure changes by +0.29 and −0.25 GPa, which is a bulk modulus of 13.5 GPa. Each 1% of volume changes a by 0.28%, b by 0.51% and c by 0.15%, and the angles too.", "The r²SCAN+rVV10 gap changes by +9 meV when squeezed and by −9 meV when stretched, so dE/d ln V is −0.45 eV and dE/dP is 33.1 meV per GPa.", "The least direct gap changes by +12 meV when squeezed and by −13 meV when stretched, so its dE/d ln V is −0.63 eV and its dE/dP is 46.5 meV per GPa.", "A slope of under 1 eV in the volume is within the method's error, so even its sign is unsure."]}, "run_times": {"this_property": ["r²SCAN+rVV10 relaxation in a fixed cell, 11 runs (60 atoms, 60 k-points): from 76 s (1 step) to 9.6 min (10 steps) on 16 vCPUs, summing to 45 min.", "r²SCAN+rVV10 single point with band energies, 3 runs (60 atoms, 18 k-points): from 23 s to 50 s (both of those: bands at 54 k-points) on 16 vCPUs, summing to 99 s.", "Together these used 12 vCPU-hours."]}}